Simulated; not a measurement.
{"film": "amorphous In–Zn oxide (In:Zn = 1:3)", "defect": "an oxygen vacancy", "method": "Plane-wave PAW DFT in VASP 6.6.1, with the potentials In_d, Ga_d_GW, Zn, O and H, at 450 eV, in a periodic amorphous cell of about 72 metal atoms, made self-consistent at the one k-point (¼, ¼, ¼). Each run begins with a rough one in PBEsol, which in a charged cell gives a BRMIX warning, as it starts from neutral atoms. Every run is a single point at a structure that r²SCAN relaxed in our DFT code, in a cell that a learned potential had quenched. A defect's structure is a minimum from a search about one site. It needn't be the lowest there, nor its charge the stable one. The cell has one defect for about 100 O, and a uniform background cancels any charge. Its O are matched to the perfect film's by the least movement, which also names any vacant site, and a distance from the defect is from the nearest of that site and its H. r²SCAN and LAK are meta-GGAs, and HSE06 is a screened hybrid. A quadrupole coupling, as NMR sees it, is C_Q = eQV_zz/h, where V_zz is the largest principal value in size of the electric field gradient at the nucleus, with the atoms at rest and no spin. η is that tensor's asymmetry, from 0 to 1, and near 1 the sign of C_Q means little. Q is 2.85783 for ²H, −25.58 for ¹⁷O, 772 for ¹¹⁵In, 107 for ⁷¹Ga and 122 for ⁶⁷Zn, in mb (Pyykkö, Mol. Phys. 116, 1328, 2018), the last good to 8%. The cores are frozen, so their polarisation is left out. The atoms described are any H, any hydroxyl's O, the nearest metal to any H on metal and, where electrons are trapped, the nearby metal or pair of metals whose spheres gain most s electrons in r²SCAN. Beside an H, those must also match the metals that hold the electrons in our DFT code. If that leaves no O or no metal, the most changed one is added, which is that within 4 Å whose 1s level the defect moves most, up or down. In, Ga and Zn count as bonded to O within 2.65, 2.35 and 2.5 Å, and to H within 2.45, 2.2 and 2.25, and H to O within 1.3.", "film's_making": "The film is modelled by 7 cubic, periodic and stoichiometric cells of 153 atoms, with no surface and no hydrogen of their own. A learned potential cooled each from a melt, at 30 K/ps from 1,900 to 700 K, at no pressure. Most compositions were cooled more slowly, but those like this one then tend to crystallise. 3 more of this film's cells were dropped for beginning to crystallise. r²SCAN relaxed the cells to zero pressure, though a cube keeps a shear stress of about 1 GPa, and aged them: it put a vacancy (neutral, and +2) or a proton at each O, or a hydride beside each metal atom, relaxed, undid that and relaxed again, and kept any form that was over 0.04 eV lower with no O–O or metal–metal bond. A wider search can still find lower ones. A sputtered or ALD film isn't made so, and its structure may differ.", "known_errors": "Against PySCF's r²SCAN with all electrons in 11 small molecules, the gradients at In, Ga and Zn were on average 10 to 12% too small with the usual potentials, and 2 to 4% with semicore ones, which free the next s and p shells. With either they were about 4% too small at O, and 3% too large at H. In four cells of amorphous InGaZnO₄, semicore potentials raised In's by 10%, Ga's by 9% and Zn's by 4%. No value here is corrected for that. In five defects' cells with the usual potentials, a cutoff of 600 eV or four k-points moved an element's in r²SCAN by under 1% on average. No larger cell was tried, and no second code has repeated a film.", "lab_check": "Against seven measured couplings of Zn, Ga and O in crystalline oxides and hydroxides, r²SCAN's median miss was 20%, which misses our bar of 15%, LAK's 20% and HSE06's 18%. r²SCAN's were 20 to 26% too small at three Ga, 43% at the one Zn, and up to 17% too large at three O. With semicore potentials, which we tried afterwards, its median miss was 18%. We found none at In or H, or in a film.", "series": "Quadrupole couplings: oxygen vacancies in amorphous In–Zn oxide (In:Zn = 1:3)", "cell": {"name": "cell 4, site 100", "atoms_with_no_defect": "In18 Zn54 O81", "side_Å": 12.36, "film's_density_g/cm³": 6.03}, "charge": "0", "metals_about_the_vacant_site_in_the_perfect_film": "InZn3", "atoms_within_4_Å_of_the_defect_or_described_below,_by_their_numbers_in_this_cell,_xyz_in_Å": "the vacant site: 0.00 0.00 0.00; Zn 49: -1.66 -0.19 0.28; Zn 63: 0.31 -1.85 -0.01; In 10: 0.47 0.38 -2.12; Zn 18: 1.61 1.60 0.70; O 96: 1.61 -1.36 -1.57; O 120: 1.99 1.68 -1.23; O 84: -2.40 1.61 0.73; O 144: 0.81 1.42 2.50; O 108: -1.26 1.83 -2.21; Zn 36: -1.15 1.88 2.25; O 132: -0.17 -1.69 2.78; O 91: -3.01 -0.61 -1.15; O 131: -0.85 -3.20 -0.80; O 89: 1.75 -3.04 0.81; O 76: -2.80 -1.85 1.36; O 110: -0.68 -1.02 -3.41; Zn 64: -2.27 0.14 -2.83; Zn 52: 0.49 -0.15 3.61; O 123: 1.21 3.58 0.91; Zn 68: 3.64 0.46 -1.31; O 113: -2.29 0.54 3.15; Zn 39: 2.96 -2.54 -0.60; O 134: 3.58 1.35 1.16", "about_this_form": ["In r²SCAN this form's highest filled level lies over the conduction edge or within 0.3 eV of it, so in a larger cell the band may take its electrons."], "nuclei": [{"nucleus": "¹⁷O of atom 76", "is": "the most changed O within 4 Å", "neighbours_(and_how_many_O_each_metal_has)": "In at 2.13 Å (6 O), In at 2.15 Å (6 O), In at 2.16 Å (6 O), Zn at 2.28 Å (3 O)", "from_the_defect_Å": 3.62, "in_the_perfect_film": "Zn at 2.07 Å (4 O), In at 2.14 Å (6 O), In at 2.18 Å (6 O), In at 2.18 Å (6 O)", "moved_from_there_Å": 0.05, "in_the_perfect_film_in_r²SCAN": {"C_Q_MHz": 3.19, "η": 0.3}, "C_Q_MHz": {"r²SCAN": 3.47, "LAK": 3.14, "HSE06": 3.71}, "η": {"r²SCAN": 0.39, "LAK": 0.39, "HSE06": 0.41}}, {"nucleus": "⁶⁷Zn of atom 49", "is": "a metal with a share of the trapped electrons", "neighbours": "O at 2.00, 2.01 and 2.28 Å; nearest metal Zn at 2.59 Å", "from_the_defect_Å": 1.69, "in_the_perfect_film": "O at 1.97, 1.98, 1.99 and 2.07 Å; nearest metal Zn at 2.85 Å", "moved_from_there_Å": 0.32, "s_electrons_gained_in_r²SCAN": 0.09, "in_the_perfect_film_in_r²SCAN": {"C_Q_MHz": 13.1, "η": 0.71}, "C_Q_MHz": {"r²SCAN": 20.3, "LAK": 21.1, "HSE06": 20.9}, "η": {"r²SCAN": 0.43, "LAK": 0.49, "HSE06": 0.49}}], "other_atoms_within_4_Å": {"columns": "the atom (and its neighbours), its distance from the defect in Å, C_Q in MHz in the perfect film in r²SCAN, the same here in r²SCAN, LAK and HSE06, and η here in r²SCAN", "rows": ["Zn 63 (3 O, was 4 O) 1.88 19.8 12.4 13.0 13.1 0.13", "In 10 (5 O, was 6 O) 2.21 130 219 212 225 0.16", "Zn 18 (4 O, was 5 O) 2.38 14.3 -23.5 -23.8 -24.7 0.94", "O 96 (InZn3) 2.63 4.27 4.85 4.57 4.92 0.48", "O 120 (In2Zn2, was In3Zn2) 2.88 1.05 1.30 1.19 1.33 0.26", "O 84 (InZn3) 2.98 1.28 -1.55 -1.41 -1.66 1.00", "O 144 (InZn4) 2.99 1.28 1.51 1.44 1.49 0.68", "O 108 (In2Zn2) 3.13 3.39 3.28 -3.06 3.53 0.95", "Zn 36 (4 O) 3.15 24.1 19.8 20.3 20.1 0.86", "O 132 (InZn2) 3.26 3.68 3.42 3.21 3.72 0.65", "O 91 (In2Zn2) 3.28 1.55 2.29 2.15 2.41 0.65", "O 131 (In2Zn2) 3.41 -0.97 0.85 0.76 0.86 0.71", "O 89 (InZn3) 3.59 2.33 2.24 2.00 2.40 0.24", "O 110 (In3Zn) 3.62 3.44 3.35 3.24 3.52 0.73", "Zn 64 (4 O) 3.62 -16.4 15.4 15.7 -16.0 0.97", "Zn 52 (4 O) 3.65 40.9 40.9 41.6 41.5 0.44", "O 123 (In2Zn2) 3.88 3.01 3.47 3.19 3.71 0.47", "Zn 68 (4 O) 3.89 18.1 -16.0 16.4 -16.4 1.00", "O 113 (InZn3) 3.94 -1.36 1.49 1.42 1.55 0.84", "Zn 39 (4 O) 3.95 19.2 20.0 20.4 20.4 0.88", "O 134 (InZn3) 4.00 3.31 3.58 3.44 3.71 0.28"]}, "run_times": ["r²SCAN ground state, with core levels and field gradients, in VASP, 2 runs (152 to 153 atoms): 346 to 417 s each on 16 vCPUs (AMD EPYC).", "LAK ground state, with core levels and field gradients, in VASP (152 atoms): 526 s on 16 vCPUs (AMD EPYC).", "HSE06 ground state, with core levels and field gradients, in VASP (152 atoms): 2,518 s on 16 vCPUs (AMD EPYC)."]}